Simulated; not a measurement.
{"formula": "K3SbS4", "space_group": "Cmc2_1", "property": "the electronic and static permittivities, Born charges and optical vibrations at Γ", "method": {"name": "the dielectric response, starting from the crystal as relaxed in r²SCANh", "program": "our DFT code", "run_in": "r²SCANh", "by_quantity": ["birefringence: r²SCANh, of the electrons alone, at long wavelengths; in size", "refractive index: r²SCANh, of the electrons alone, at long wavelengths"], "in_general": "Perturbation theory gives the electronic permittivity and, except in most magnets, the Born charges. Where it can't take the ground state's functional, another stands in. Harmonic vibrations give the ions' part. Against measurements, r²SCAN's electronic permittivity was typically 5% off (HSE06's 2%), at worst 31% high or 66% low, and the top frequency 3%. Across 120 crystals, r²SCAN's static permittivity was typically 4% off below 20, and 21% above. Our DFT code gives the electrons' response and force constants. A repeat uses VASP. Our own scripts take slopes where runs give only forces or Berry phases, impose symmetry and sum rules, find the modes, and apply Gonze and Lee's formulas.", "caveats": ["Our DFT code calculated the response to a field and the vibrations at Γ by perturbation theory in r²SCANh, for the relaxed crystal. The force constants come from a coarser k-mesh than usual, and are corrected by the change that r²SCAN shows between the two. The field's k-mesh was a little too coarse. So the response is corrected by two thirds of the change that r²SCAN shows from that mesh to a converged one, since HSE06's electronic permittivity changed by about that share in our tests.", "Those differ slightly, which adds to the error of any difference between the runs, and can by itself fail a check."]}, "caution": "Some of these results are doubtful; see the notes after them.", "structure": {"cell": {"a": 10.716, "b": 11.374, "c": 7.713}, "sites": [["K", "4a", 0, 0.1979, 0], ["K", "8b", 0.2205, 0.4654, 0.0071], ["Sb", "4a", 0, 0.2567, 0.5014], ["S", "4a", 0, 0.0732, 0.3624], ["S", "4a", 0, 0.4074, 0.2937], ["S", "8b", 0.1782, 0.2734, 0.675]], "relaxed_in": "r²SCANh", "starting_structure": "a measured one from the Crystallography Open Database"}, "values": {"electronic_permittivity": 3.49, "static_permittivity": 7.1, "refractive_index": 1.868, "birefringence": 0.015, "lowest_optical_vibration_at_Γ_in_cm⁻¹": 16, "highest_vibration_at_Γ_without_the_longitudinal_shift_in_cm⁻¹": 386, "highest_vibration_at_Γ_with_the_longitudinal_shift_in_cm⁻¹": 397}, "notes_on_the_results": {"notes": ["Our DFT code calculated the response to a field and the vibrations at Γ by perturbation theory in r²SCANh, for the relaxed crystal. The force constants come from a coarser k-mesh than usual, and are corrected by the change that r²SCAN shows between the two. The field's k-mesh was a little too coarse. So the response is corrected by two thirds of the change that r²SCAN shows from that mesh to a converged one, since HSE06's electronic permittivity changed by about that share in our tests. Uncorrected, its mean is 3.47.", "Electronic permittivity ε∞, with the ions held: 3.52 along a, 3.46 along b and 3.49 along c, with a mean of 3.49. Well below the gap and above the vibrations, the mean gives a refractive index of 1.868, and the birefringence is 0.015.", "Born charges in e, as means over directions: K1 +1.18 (principal values +1.07, +1.11 and +1.37), K2 +1.18 (principal values +1.04, +1.09 and +1.40), Sb +2.86, S1 −1.64 (principal values −2.26, −1.39 and −1.29), S2 −1.62 (principal values −2.24, −1.31 and −1.31), S3 −1.57 (principal values −2.12, −1.33 and −1.25). For a shift and a field along c they are +1.37, +1.09, +2.87, −1.41, −1.87 and −1.57.", "Static permittivity, with the ions free and the cell held: 8.02 along a, 6.50 along b and 6.82 along c, with a mean of 7.11. Of the 3.62 that the ions add to the mean, 0.88 comes from the vibration at 59 cm⁻¹ (kinetic energy 84% K and 10% Sb), 0.40 from that at 192 cm⁻¹ (75% S, 13% K and 12% Sb) and 0.37 from that at 192 cm⁻¹ (76% S, 14% K and 10% Sb). The polar vibrations' mean frequency, weighted by what each adds and taken over inverse squares, is 91 cm⁻¹. That leaves out those under 59 cm⁻¹, which together add only 0.09.", "Optical vibrations at Γ, without the longitudinal shift, run from 16 to 386 cm⁻¹, and number 45. The lowest one's kinetic energy is 74% K and 21% S, and the highest one's 73% S and 27% Sb. With the field that a long polar wave brings, the highest frequency in any direction is 397 cm⁻¹.", "The lowest frequency is too near zero to tell whether the crystal would distort, since for such a vibration a real one under 20 cm⁻¹ can't be told from an imaginary one."], "on_the_method": {"caveats": ["The lowest frequency is too near zero to tell whether the crystal would distort, since for such a vibration a real one under 20 cm⁻¹ can't be told from an imaginary one."]}}, "run_times": {"this_calculation": ["Our DFT code, r²SCANh DFPT Γ-point phonons with their ground state (16 atoms, 3×3×3 k-mesh): 50 min on 32 vCPUs (AMD EPYC).", "Our DFT code, r²SCAN DFPT Γ-point phonons with their ground state, 2 runs (16 atoms): 51 s (3×3×3 k-mesh) and 54 s (32 k-points) on 16 vCPUs (AMD EPYC).", "Our DFT code, r²SCANh single point (16 atoms, 16 k-points): 34 s on 16 vCPUs (Intel Xeon).", "Our DFT code, r²SCANh DFPT permittivity and Born charges with their ground state (16 atoms, 16 k-points): 12 min on 32 vCPUs (Intel Xeon).", "Our DFT code, r²SCAN DFPT permittivity and Born charges with their ground state (16 atoms, 16 k-points): 72 s on 16 vCPUs (Intel Xeon).", "Our DFT code, r²SCAN DFPT permittivity and Born charges with their ground state (16 atoms, 32 k-points, 32-point k-mesh for the density and further k-points of its own for the field's response): 23 s on 16 vCPUs (Intel Xeon).", "Together these used 34 vCPU-hours."]}}